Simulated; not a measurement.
{"molecule": "CoH(CO)3", "what": "The cross section and rate for the ionisation of tricarbonylhydridocobalt by electrons, with its polarisability, in the gas", "formula": "C3HCoO3", "ligands": {"CO": "carbonyl"}, "about": "Each species is calculated as one molecule in vacuum, in its lowest form found. Molecules are chosen to fill series, and some have never been made.", "series": ["The ions of MH(CO)3, in the gas", "The ions of Co(CO)3X, in the gas", "The ions of CoH(CO)ₙ, in the gas"], "method": {"structure": "The lowest form found of the neutral, a singlet, from starts that the learned potential OrbMol-v2 proposed. It was relaxed in ωB97X-D3(BJ), in PySCF.", "cross_section": "The binary-encounter-Bethe (BEB) model of Kim and Rudd (Phys. Rev. A 50, 3954), a formula with no fitted constant, on the binding and kinetic energies of Hartree–Fock orbitals from PySCF 2.15.1. Those are in def2-TZVP. The level with the largest share (74%) of the orbital that ωB97X-D3(BJ)'s ion lacks is moved to ωB97M-V's vertical ionisation energy, as is any that lies above that, and the others keep Hartree–Fock's energies, which are often too deep. The rates depend strongly on those levels, so they're rougher than the peak. It's the total over all the ions that a collision gives, but leaves out excitation followed by autoionisation. Orbitals of like energies are listed together. Atoms beyond Ne have that basis uncontracted, and SBKJC core potentials, after Huo and Kim (Chem. Phys. Lett. 319, 576). Ionisation from those cores is left out.", "on_G₀W₀'s_levels": "The same sum, on ωB97X-D3(BJ)'s orbitals in that basis, with their binding energies from PySCF's G₀W₀ (density-fitted, by analytic continuation), and with no level moved. Each estimates a band of the photoelectron spectrum, without spin–orbit coupling, though beyond about 20 eV a real band often breaks up into satellites. Levels that DFT puts deeper than 40 eV only keep DFT's energies, and are marked so. A level's make-up is Löwdin's, in the free atoms' orbitals.", "dipole_and_polarisability": "ωB97M-V without its VV10 term, in PySCF, with all electrons in x2c-TZVPPall and diffuse functions. The polarisability is the electronic part alone, from the dipole in small static fields."}, "checks_against_measurements": ["On 1 measured peak cross section of a transition metal's compound, BEB on Hartree–Fock's levels is off by 0.30 Å² (2.0%), but that is too few to judge. BEB on G₀W₀'s levels is off by 9.7%.", "The rates, and the cross sections away from the peak, aren't checked.", "On 23 measured first photoelectron bands of transition metals' compounds (mostly closed shells), G₀W₀ is off by a mean of 0.25 eV (2.6%) and at most 0.7 eV, which passes the limit of 5% that was set beforehand. Their deeper levels aren't checked.", "On 16 measured polarisabilities (of hydrides, halides, three metallocenes and OsO4), ωB97M-V is off by a mean of 0.31 Å³ (3.6%), which passes the limit of 6% that was set beforehand, as do its trends. It had no case like this one, so this counts as unchecked."], "doubts": ["Some of these results are doubtful; see the notes after them."], "vertical_ionisation_energy_eV": {"ωB97M-V": 7.49, "PBE0-D3(BJ)": 7.63, "r²SCAN-D4": 7.98, "B2GP-PLYP-D3(BJ)": 8.61, "CCSD(T)": 7.96}, "Hartree–Fock_orbitals_[binding_eV,kinetic_eV,electrons]": [[10.4, 64.7, 2], [11.2, 155.9, 2, "moved to the ionisation energy"], [11.8, 185.2, 4], [12.7, 162.9, 2], [17.1, 58.4, 4], [17.7, 54.5, 8], [18.3, 54.6, 4], [19.5, 56.1, 2], [22.1, 70.6, 4], [22.9, 64.9, 2], [41.5, 78.0, 6], [79.3, 114.4, 6], [122.4, 60.4, 2], [309.9, 436.2, 6], [562.5, 794.4, 6]], "BEB_cross_section_Å²": {"8 eV": 0.0365, "10 eV": 0.191, "12 eV": 0.461, "15 eV": 1.07, "20 eV": 2.41, "30 eV": 5.75, "50 eV": 9.26, "70 eV": 10.7, "100 eV": 11.2, "200 eV": 10.1, "500 eV": 6.7, "1000 eV": 4.28}, "its_peak": {"eV": 106, "Å²": 11.2}, "BEB_rate_coefficient_for_Maxwellian_electrons_m³_per_s": {"kT = 2 eV": {"value": 2.7e-16, "with_the_methods'_highest_and_lowest_ionisation_energies": [1.7e-16, 2.7e-16]}, "kT = 3 eV": {"value": 1.7e-15, "with_the_methods'_highest_and_lowest_ionisation_energies": [1.3e-15, 1.7e-15]}, "kT = 5 eV": {"value": 1e-14, "with_the_methods'_highest_and_lowest_ionisation_energies": [9.1e-15, 1e-14]}, "kT = 10 eV": {"value": 5.8e-14, "with_the_methods'_highest_and_lowest_ionisation_energies": [5.5e-14, 5.8e-14]}}, "on_G₀W₀'s_levels": {"G₀W₀_levels_[binding_eV,kinetic_eV,electrons,make-up]": [[7.6, 182.9, 2, "87% Co 3d"], [8.2, 183.2, 2, "89% Co 3d"], [8.4, 173.9, 2, "84% Co 3d"], [9.5, 156.9, 2, "72% Co 3d"], [10.9, 59.1, 2, "52% H 1s, 21% Co 3d"], [14.9, 58.5, 2, "38% C 2s, 28% C 2p"], [15.2, 74.8, 2, "30% C 2s, 24% Co 3d"], [16.4, 54.7, 12, "65% O 2p, 30% C 2p"], [17.0, 59.3, 2, "43% O 2p, 20% C 2p"], [19.3, 72.1, 4, "55% O 2p, 20% O 2s"], [19.7, 59.6, 2, "30% O 2p, 29% C 2s"], [35.2, 79.2, 6, "57% O 2s"], [67.2, 114.3, 2, "100% Co 3p", "DFT's"], [68.7, 114.1, 4, "99% Co 3p", "DFT's"], [106.3, 60.2, 2, "96% Co 3s", "DFT's"], [283.3, 435.4, 6, "99% C 1s", "DFT's"], [525.6, 793.7, 6, "100% O 1s", "DFT's"]], "BEB_cross_section_Å²": {"8 eV": 0.0234, "10 eV": 0.349, "12 eV": 0.856, "15 eV": 1.65, "20 eV": 3.76, "30 eV": 7.75, "50 eV": 11.7, "70 eV": 13.1, "100 eV": 13.6, "200 eV": 12.1, "500 eV": 7.92, "1000 eV": 5.04}, "its_peak": {"eV": 100, "Å²": 13.6}, "BEB_rate_coefficient_for_Maxwellian_electrons_m³_per_s": {"kT = 2 eV": 4.4e-16, "kT = 3 eV": 2.7e-15, "kT = 5 eV": 1.6e-14, "kT = 10 eV": 8e-14}, "agreement": "Its first level, at 7.61 eV, is 1% above ωB97M-V's vertical ionisation energy. Its peak is 21% above that on Hartree–Fock's levels, and its rate at kT = 3 eV is 60% above theirs."}, "in_ωB97M-V": {"dipole_moment_D": 0.49, "mean_polarisability_Å³": 11.4}, "atoms_in_ωB97X-D3(BJ)_Å": "Co 0.000 0.000 0.000; H 1.471 -0.199 -0.247; C -1.750 0.232 0.293; O -2.861 0.376 0.479; C 0.114 0.402 -1.732; O 0.265 0.639 -2.831; C 0.551 -0.517 1.614; O 0.973 -0.856 2.610", "notes_on_the_results": {"doubts": ["ωB97M-V is 0.47 eV from CCSD(T) for the vertical ionisation energy, so the main value is unsure.", "CCSD(T) is unsure, since its triples move it by 0.69 eV for the vertical ionisation energy.", "The double hybrid lies 0.63 eV outside the other functionals' range for the vertical ionisation energy. Either side may be wrong, as where one determinant describes a species badly."]}, "run_times": ["ωB97X-D3(BJ) relaxations of a neutral species, with its vibrations, and its single points in four functionals and with spin–orbit coupling, and its ions at that structure, its Hartree–Fock orbitals and its dipole in small fields, in PySCF (8 atoms): 695 s on 8 vCPUs (AMD EPYC).", "ωB97X-D3(BJ) single points of a neutral and its cation, with the neutral's Hartree–Fock orbitals and G0W0 levels, in PySCF (8 atoms): 86 s on 4 vCPUs (AMD EPYC)."]}